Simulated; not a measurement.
{"formula": "Sr2CaTeO6", "space_group": "P2_1/c", "property": "relaxed structure and formation energy", "method": {"name": "r²SCAN", "program": "dft", "known_error": "On oxides and halides in our tests, it missed measured formation enthalpies by 0.07 eV per atom and volumes by 1% on average."}, "notes": ["A learned potential took the relaxation's first steps, and DFT finished it. No distortion of lower symmetry was looked for, except any that an order of spins or orbitals brings, so the crystal may be unstable against one.", "The values with spin–orbit coupling rest on a further run, with no atom moved. All the others leave it out.", "The hull is built from a list of measured and predicted phases of these elements, in the same method. Most of those were relaxed by a learned potential and then loosely by DFT, which in a few left the potential's cell as it was.", "A label such as O1 counts that element's sites, in the structure's order.", "Our list of phases has no other structure of this formula, so none was compared.", "The gap in r²SCAN is typically 20 to 30% too narrow, by our tests."], "structure": {"cell": {"a": 5.794, "b": 5.858, "c": 10.038, "beta": 125.04}, "sites": [["Sr", "4e", 0.2579, 0.0366, 0.7498], ["Ca", "2a", 0, 0, 0], ["Te", "2d", 0.5, 0, 0.5], ["O", "4e", 0.1958, 0.0227, 0.2723], ["O", "4e", 0.2725, 0.6921, 0.0379], ["O", "4e", 0.3557, 0.2338, 0.0434]], "relaxed_in": "r²SCAN", "before_relaxation": {"source": "a measured one from the Crystallography Open Database", "space_group": "P2_1/c", "cell": {"a": 5.799, "b": 5.838, "c": 10.042, "beta": 125.08}, "sites": [["Sr", "4e", 0.2585, 0.0316, 0.7514], ["Ca", "2a", 0, 0, 0], ["Te", "2d", 0.5, 0, 0.5], ["O", "4e", 0.2009, 0.0195, 0.2723], ["O", "4e", 0.2726, 0.6941, 0.0364], ["O", "4e", 0.3519, 0.2334, 0.041]]}}, "values": {"formation_energy_eV_per_atom": -2.617, "energy_above_hull_meV_per_atom": 0, "cohesive_energy_eV_per_atom": 5.12, "band_gap_eV": 4.33, "gap_is_direct": false, "least_direct_gap_eV": 4.38, "density_g_per_cm3": 5.23, "volume_Å3_per_atom": 13.95, "magnetic_order": "none", "formation_energy_with_spin_orbit_eV_per_atom": -2.61, "band_gap_with_spin_orbit_eV": 4.34, "least_direct_gap_with_spin_orbit_eV": 4.39, "dimensions_of_bonding": 3, "is_polar": false, "nearest_neighbours_Å": {"Te–O": 1.93, "Ca–O": 2.28, "Sr–O": 2.53}, "neighbours": {"Sr": "10 O (8 at 2.53 to 2.90 and 2 at 3.32 Å) [2 more O at 3.49 to 3.53 Å]", "Ca": "6 O (4 at 2.28 and 2 at 2.30 Å) [CaO₆ octahedron]", "Te": "6 O at 1.93 Å [TeO₆ octahedron]", "O1": "1 Te at 1.93 Å, 1 Ca at 2.28 Å and 4 Sr (1 at 2.53, 1 at 2.63 and 2 at 3.32 Å)", "O2": "1 Te at 1.93 Å, 1 Ca at 2.28 Å and 3 Sr (1 at 2.56, 1 at 2.80 and 1 at 2.90 Å)", "O3": "1 Te at 1.93 Å, 1 Ca at 2.30 Å and 3 Sr (1 at 2.55, 1 at 2.79 and 1 at 2.90 Å)"}, "shortest_distances_of_other_pairs_Å": {"Sr–Ca": 3.4, "Sr–Te": 3.41}, "lowest_mixture_of_other_formulas": [{"formula": "Sr3TeO6", "space_group": "P-1", "share_of_atoms": 0.667, "formation_energy_eV_per_atom": -2.558, "structure_is_from": "the Materials Project"}, {"formula": "Ca3TeO6", "space_group": "P2_1/c", "share_of_atoms": 0.333, "formation_energy_eV_per_atom": -2.618, "structure_is_from": "the Materials Project"}], "energy_above_that_mixture_meV_per_atom": -39}, "measured": ["Measured at an unlisted temperature: a = 5.799 Å, b = 5.838 Å, c = 10.042 Å and β = 125.08° (Journal of Solid State Chemistry 178, 153, 2005; COD 1536761). The relaxed volume is 0.3% larger. In the measured cell, the relaxed fractional coordinates put every atom within 0.04 Å of its measured place.", "Measured: band gap 3.75 eV (monoclinic double perovskite, ceramic, UV-vis diffuse reflectance).", "Measured: volume 13.91 Å³/atom (diffraction)."], "notes_on_the_results": {"notes": ["The formation energy is relative to fcc Sr (ferromagnetic in r²SCAN, unlike the real metal; the moments lower it by about 8 meV per atom), fcc Ca, trigonal Te and O₂ molecules.", "The relaxed crystal is itself among the listed phases, one from the Materials Project, and the Materials Project or the COD lists a sample in its space group.", "No moments survive from a start with parallel spins.", "The band gap is indirect, from the zone-boundary point k = (0.5, 0, 0) to Γ. The least direct gap lies at Γ. Here k is in the reciprocal axes of the conventional cell."]}, "run_times": {"relaxation_and_ground_state": ["r²SCAN single point, 2 runs (20 atoms): 6 s (24 k-points) and 33 s (36 k-points, spin-polarised) on 4 vCPUs (AMD EPYC).", "r²SCAN single point (20 atoms, 150 k-points): 7 s on 16 vCPUs (AMD EPYC).", "r²SCAN relaxation (20 atoms, 36 k-points, 5 steps): 20 s on 16 vCPUs (Intel Xeon).", "r²SCAN single point with band energies, 2 runs (20 atoms, 36 k-points): 7 s (bands at 30 k-points) and 9 s (bands at 97 k-points) on 16 vCPUs.", "r²SCAN+SOC single point with band energies (20 atoms, 24 k-points, bands at 11 k-points): 28 s on 16 vCPUs (AMD EPYC).", "Together these used 22 vCPU-minutes."]}}